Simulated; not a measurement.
{"formula": "Rb2K3IO6", "space_group": "C2/m", "property": "electric field gradients and quadrupole couplings", "method": {"name": "r²SCAN", "program": "dft", "known_error": "In our tests on 74 crystals, 83 quadrupole couplings of various elements lay typically 10% from the measured ones, and within 25% four times in five, though small ones can be far off."}, "notes": ["The gradients are for atoms at rest. Vzz is the tensor's principal value of largest size. A coupling is the size of eQVzz/h, for the isotope's tabulated quadrupole moment Q (Stone, IAEA, INDC(NDS)-0833, 2021). A site's number counts its element's sites in the structure's order.", "Spin–orbit coupling is left out, which can move the gradients at and beside I. In our tests it moved some heavy elements' by next to nothing, and Bi's in Bi₂Se₃ by over half.", "The remaining notes are on the crystal's structure and ground state.", "The gap in r²SCAN is typically 20 to 30% too narrow, by our tests."], "values": {"sites": {"Rb": {"Vzz_1e21_V_per_m2": -9.47, "asymmetry": 0.75, "isotope": "87Rb", "quadrupole_coupling_size_MHz": 30.6, "highest_NQR_line_MHz": 16.7}, "K1": {"Vzz_1e21_V_per_m2": -8.94, "asymmetry": 0.49, "isotope": "39K", "quadrupole_coupling_size_MHz": 13.0, "highest_NQR_line_MHz": 6.77}, "K2": {"Vzz_1e21_V_per_m2": 5.32, "asymmetry": 0.07, "isotope": "39K", "quadrupole_coupling_size_MHz": 7.75, "highest_NQR_line_MHz": 3.88}, "I": {"Vzz_1e21_V_per_m2": -1.55, "asymmetry": 0.21, "Vzz_axis": "towards a neighbouring O", "isotope": "127I", "quadrupole_coupling_size_MHz": 25.8, "highest_NQR_line_MHz": 7.68}, "O1": {"Vzz_1e21_V_per_m2": 15.7, "asymmetry": 0.02, "isotope": "17O", "quadrupole_coupling_size_MHz": 9.69, "highest_NQR_line_MHz": 2.91}, "O2": {"Vzz_1e21_V_per_m2": 15.3, "asymmetry": 0.02, "isotope": "17O", "quadrupole_coupling_size_MHz": 9.44, "highest_NQR_line_MHz": 2.83}}}, "structure": {"cell": {"a": 6.498, "b": 11.068, "c": 6.478, "beta": 112.6}, "sites": [["Rb", "4g", 0, 0.3221, 0], ["K", "2a", 0, 0, 0], ["K", "4h", 0, 0.1651, 0.5], ["I", "2d", 0, 0.5, 0.5], ["O", "4i", 0.3272, 0, 0.6799], ["O", "8j", 0.1899, 0.3776, 0.6875]], "relaxed_in": "r²SCAN", "starting_structure": "a calculated one from the Open Quantum Materials Database"}, "ground_state": {"method": "r²SCAN", "program": "dft", "energy_above_hull_meV_per_atom": 0, "magnetic_order": "none"}, "notes_on_the_results": {"notes": ["By Löwdin's projections, I's p orbital along the axis of Vzz holds 0.84 electrons, and the two across it 0.85 each on average. These counts move charge from anions to cations, so they compare only between sites with like neighbours, and to about 0.03 electron. In our tests an imbalance of under 0.2 electron followed the gradient poorly."]}, "run_times": {"this_property": ["r²SCAN single point with electric field gradients (12 atoms, 192 k-points): 24 s on 4 vCPUs (Intel Xeon).", "r²SCAN single point (12 atoms, 192 k-points): 35 s on 4 vCPUs (Intel Xeon).", "Together these used 3.9 vCPU-minutes."]}}